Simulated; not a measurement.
{"formula": "V2MoCo", "space_group": "P4/mmm", "property": "Bader charges", "method": {"name": "r²SCAN, with Bader's analysis of the density", "program": "our DFT code", "known_error": "In our tests on over 100 crystals, our DFT code's and VASP's mean charges of an element differed by 0.01 e in the median, and by about 0.3 e at most, in perchlorates, where our DFT code's match a calculation with all the electrons."}, "notes": ["A Bader charge is not an oxidation state: in a salt it's usually smaller, and in an alloy it also counts how the atoms share the space.", "Our own script averages the atoms' charges, and gives any maximum of the density on a bond between two like atoms of a non-metal or metalloid to those atoms.", "Electrons between the atoms, as in an electride, count as an atom's unless the density has a maximum there.", "The remaining notes are on the crystal's structure and ground state.", "r²SCAN puts the magnetic metals Cr, Fe and Co too low in energy beside many of their compounds, so one that has been made can seem unstable, most of all where that element is among its competing phases.", "r²SCAN can give a metal moments that are too large, or that the real one lacks, and can choose the wrong order."], "values": {"mean_charges_e": {"V": 0.79, "Mo": -0.68, "Co": -0.9}, "mean_basin_volumes_Å3": {"V": 10.4, "Mo": 17.2, "Co": 14.6}}, "structure": {"cell": {"a": 4.18, "c": 3.012}, "sites": [["V", "2e", 0, 0.5, 0.5], ["Mo", "1a", 0, 0, 0], ["Co", "1c", 0.5, 0.5, 0]], "relaxed_in": "r²SCAN", "starting_structure": "a calculated one from the Alexandria database"}, "ground_state": {"method": "r²SCAN", "program": "our DFT code", "energy_above_hull_meV_per_atom": 40, "magnetic_order": "ferromagnetic"}, "run_times": {"this_property": ["Our DFT code, r²SCAN single point with Bader charges (4 atoms, 4,096 k-points, spin-polarised): 2.0 min on 4 vCPUs (AMD EPYC)."]}}